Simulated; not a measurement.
{"formula": "CaSnO3", "space_group": "Pnma", "property": "core-level binding energy in X-ray photoemission", "of": {"line": "Sn 3d5/2"}, "method": {"name": "HSE06 without the valence electrons' spin–orbit coupling, with a core electron taken out of one atom in a supercell of 80 atoms, and the valence electrons relaxed (ΔSCF)", "program": "dft", "known_error": "In our tests without moments, this calculation in HSE06 put 15 measured lines of elements past Ti too low by 0.4 to 2.8 eV, so only differences between one element's crystals should be set against measurements."}, "notes": ["The hole leaves the supercell charged. The DFT code adds 0.53 eV for its periodic images, with the electrons' permittivity of 3.9 to 4.0 that it gives in r²SCAN.", "Counted from the valence band's top, an energy tells as much of that top as of the atom's charge, and a spectrum that is counted from the Fermi level would lie higher.", "The energies are the calculation's own, with no measured line to set their scale. In the supercell, the DFT code's search for a lower state of the electrons was off. Satellites, vibrations and surfaces are left out.", "The remaining notes are on the crystal's structure and ground state.", "The gap in r²SCAN is typically 20 to 30% too narrow, by our tests."], "values": {"binding_energy_from_the_valence_band_top_eV": 480.56, "counted_from": "the valence band's top"}, "structure": {"cell": {"a": 5.684, "b": 7.894, "c": 5.513}, "sites": [["Ca", "4c", 0.0533, 0.25, 0.4859], ["Sn", "4a", 0, 0, 0], ["O", "4c", 0.4614, 0.25, 0.6036], ["O", "8d", 0.2013, 0.5543, 0.6979]], "relaxed_in": "r²SCAN", "starting_structure": "a measured one from the Crystallography Open Database"}, "ground_state": {"method": "r²SCAN", "program": "dft", "energy_above_hull_meV_per_atom": 0, "magnetic_order": "none"}, "notes_on_the_results": {"notes": ["The same calculation in plain r²SCAN gives 483.77 eV. Part of that difference is the core's own, and alike in all of the element's crystals."]}, "run_times": {"this_property": ["HSE06 single point (20 atoms, 32 k-points): 29 s on 16 vCPUs (AMD EPYC).", "r²SCAN DFPT permittivity and Born charges with their ground state (20 atoms, 36 k-points, further k-points of its own for the field's response): 19 s on 16 vCPUs (AMD EPYC).", "pydefect, image-charge correction: 1 s on 4 vCPUs (Intel Xeon).", "HSE06 ΔSCF core-level binding energy from a ground state and a spin-polarised core-hole run (80 atoms, 8 k-points): 29 min on 32 vCPUs (AMD EPYC).", "r²SCAN single point (20 atoms, 32 k-points): 12 s on 4 vCPUs (Intel Xeon).", "r²SCAN ΔSCF core-level binding energy from a ground state and a spin-polarised core-hole run (80 atoms, 8 k-points): 78 s on 16 vCPUs (AMD EPYC).", "Together these used 16 vCPU-hours."]}}